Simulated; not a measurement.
{"material": "amorphous Ge₁₉Te₄₇S₃₄", "nominal_atomic_percent": {"Ge": 19.0, "S": 34.0, "Te": 47.0}, "how_its_cells_were_made": "A learned potential (a NEP) cooled 6 melts of about 100 atoms (starting temperature 1200 K) at 0.7 K/ps, under 0.3 GPa, and another, PET-MAD, annealed them. VASP, in r²SCAN+rVV10 without spin, then relaxed each glass's atoms and volume at 0 K. The melts were cooled under a load, which was chosen to bring six trial glasses near their measured densities. So fast a quench leaves more disorder than a real glass has, and the composition may really crystallise or unmix.", "cell": "Number 1 of 6. One cell's values scatter about the glass's.", "atoms_in_the_cell": {"Ge": 19, "S": 34, "Te": 47}, "structure": {"method": "A learned potential's quench, last relaxed in r²SCAN+rVV10 by our DFT code.", "cubic_cell_side_angstrom": 14.637, "positions_angstrom": {"Ge": [[7.18, 1.21, 11.61], [5.74, 0.97, 2.08], [2.71, 14.42, 1.17], [9.66, 3.35, 12.13], [10.39, 11.32, 10.67], [11.07, 13.26, 14.01], [11.26, 5.27, 10.58], [8.59, 1.16, 0.01], [10.6, 6.87, 1.79], [1.19, 7.27, 13.94], [11.53, 11.94, 2.5], [0.74, 1.04, 13.36], [13.41, 8.87, 1.25], [12.38, 7.03, 13.34], [9.77, 9.43, 4.16], [7.27, 9.71, 10.98], [13.88, 14.02, 1.19], [4.77, 1.86, 9.78], [1.22, 2.09, 10.72]], "S": [[12.73, 7.1, 2.48], [1.77, 2.91, 12.75], [14.37, 0.56, 11.43], [12.34, 14.01, 2.8], [2.67, 1.98, 1.59], [11.88, 3.6, 11.95], [1.08, 13.39, 2.31], [10.59, 6.12, 14.31], [12.25, 7.18, 11.12], [14.14, 5.79, 13.93], [9.44, 5.34, 2.82], [2.25, 14.05, 13.65], [7.98, 0.86, 2.14], [13.44, 10.77, 2.39], [12.48, 9.18, 13.91], [10.77, 0.81, 14.46], [9.75, 8.96, 1.95], [10.07, 11.9, 0.82], [6.86, 11.61, 12.05], [7.13, 14.6, 13.49], [4.72, 13.59, 1.73], [0.99, 8.68, 1.06], [10.55, 11.54, 4.43], [9.32, 1.48, 11.02], [5.26, 1.81, 4.12], [9.06, 5.2, 11.01], [9.99, 13.01, 12.1], [6.22, 0.11, 9.91], [8.55, 3.35, 14.09], [13.27, 12.83, 14.0], [9.47, 9.31, 11.17], [7.7, 9.55, 4.99], [2.86, 0.73, 9.97], [14.06, 1.49, 0.47]], "Te": [[4.35, 11.64, 11.81], [12.9, 10.95, 10.46], [3.79, 10.34, 14.22], [0.65, 7.64, 8.16], [0.1, 2.71, 4.07], [11.78, 5.09, 8.02], [4.22, 8.7, 5.13], [6.39, 10.08, 8.54], [4.02, 9.33, 9.78], [7.69, 2.12, 7.6], [5.89, 7.71, 11.99], [10.06, 8.29, 7.94], [4.65, 2.44, 0.26], [9.21, 12.32, 8.59], [1.12, 11.25, 7.94], [3.39, 6.68, 8.25], [3.37, 0.61, 4.96], [6.05, 5.5, 5.17], [2.91, 10.92, 4.2], [10.98, 14.48, 8.43], [8.86, 4.13, 6.1], [0.6, 14.01, 7.64], [10.64, 2.04, 5.23], [1.27, 8.48, 11.58], [0.47, 4.04, 9.26], [0.56, 7.02, 5.42], [12.57, 9.7, 8.0], [5.1, 3.12, 7.53], [7.14, 13.56, 5.62], [3.29, 5.84, 14.47], [12.94, 2.61, 7.85], [5.76, 3.4, 11.61], [4.73, 13.66, 6.86], [2.47, 5.27, 2.51], [7.38, 6.52, 7.34], [11.19, 7.71, 5.49], [1.75, 4.54, 5.53], [12.23, 3.67, 3.67], [0.42, 10.68, 5.34], [3.07, 5.26, 10.58], [6.91, 6.36, 2.6], [1.3, 11.11, 12.34], [12.8, 13.84, 6.44], [7.51, 7.83, 14.24], [6.28, 10.08, 0.75], [4.16, 7.58, 2.56], [6.83, 11.49, 3.83]]}}, "density": {"method": "The volume that VASP's r²SCAN+rVV10 gave after the learned potential's quench.", "known_error": "It was about 4% under the measured density in 32 chalcogenide glasses and films.", "g_per_cm3": 4.48}, "thermal_conductivity": {"method": "Calculated by the harmonic theory of Allen and Feldman, in r²SCAN+rVV10 without spin, by our plane-wave PAW DFT code. That relaxed the cell's atoms again at its volume, to 0.003 eV/Å, and found its force constants by perturbation theory, at 300 eV and Γ. They were interpolated to 4×4×4 wavevectors. The long-ranged forces of the Born charges are left out in this cell, where the filled and empty levels at that k-point, which may be a defect's, lie within 0.5 eV, and the levels there are smeared by 0.05 eV. A mode's diffusivity sums its couplings to the others by the heat flux, and we gave that sum's delta function a Gaussian's standard deviation of 0.42 meV, which is four spacings of the lower half of the modes. The modes have Bose–Einstein statistics, and the structure is frozen at every temperature. Anharmonicity, the long free paths of sound waves, any electrons' heat and a film's interfaces are left out.", "known_error": "It usually reads low, and it failed its check on changes. For about 35 chalcogenide glasses and films at room temperature, it gave a median of about 0.75 of the measured value, and 0.6 to 1.15 for eight in ten. Most bulk selenides read about 0.7, as did Ge₂Sb₂Te₅, the best-measured film, while one laboratory's films and two Te-rich glasses mostly read high. It followed the changes among bulk Ge–Ga–Se glasses, but among like tellurides it did worse than assuming none. Other temperatures are unchecked, and many such glasses soften or crystallise below 600 K.", "cautions": ["Some of these results are doubtful; see the notes after them."], "at_300_k_w_per_m_k": 0.13, "along_x_y_and_z_at_300_k_w_per_m_k": [0.162, 0.117, 0.112], "by_temperature_w_per_m_k": {"100 K": 0.117, "150 K": 0.124, "200 K": 0.127, "250 K": 0.129, "300 K": 0.13, "400 K": 0.132, "500 K": 0.132, "600 K": 0.133}, "notes_on_the_results": {"cautions": ["In this cell, some interpolated modes away from Γ are imaginary, and are left out."]}}, "run_times": ["r²SCAN+rVV10 relaxation, perturbation theory and Allen–Feldman sums in our DFT code (100 atoms): 779 s on 16 vCPUs (AMD EPYC)."]}